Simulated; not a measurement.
{"formula": "FeSnOS", "space_group": "P4/nmm", "property": "lattice thermal conductivity", "of": {"temperature_K": 300}, "method": {"name": "harmonic phonons by finite displacements in r²SCAN", "program": "Our DFT code for the forces and phonopy 4.13 for the interpolation, with our own scripts for the force constants and sums", "known_error": "In our tests of r²SCAN, 11 of 136 crystals with a measured structure had an imaginary mode, and in 7 crystals whose lowest mode was at 20i to 73i cm⁻¹, VASP's lay within 9 cm⁻¹ of it."}, "notes": ["The electrons are smeared by 0.15 eV, which weakens any anomaly that comes from the Fermi surface.", "The modes are counted in a larger cell than the crystal's primitive one, and each wave holds several of the crystal's own. So Γ, the zone's boundary and a wave that doubles the cell are here the larger cell's, and no frequency counts as the crystal's value at one of those.", "The k-points can move a metal's low modes far: in our tests a denser mesh raised one by half in one metal, and made a large imaginary one real in another.", "The values leave out spin–orbit coupling.", "The remaining notes are on the crystal's structure and ground state.", "Without a U, r²SCAN can turn an insulating sulfide or selenide with moments into a metal, as r²SCAN did GaV₄S₈ in our tests, though most such metals had no gap in HSE06 either.", "r²SCAN can give a metal moments that are too large, or that the real one lacks, and can choose the wrong order."], "caution": "The crystal's structure or ground state is in some doubt; see the notes after the results.", "values": {"conductivity_W_per_m_K": null}, "structure": {"origin_choice": 2, "cell": {"a": 4.033, "c": 8.596}, "sites": [["Fe", "2c", 0.25, 0.25, 0.018], ["Sn", "2c", 0.25, 0.25, 0.6667], ["O", "2a", 0.75, 0.25, 0], ["S", "2c", 0.25, 0.25, 0.3537]], "relaxed_in": "r²SCAN", "starting_structure": "a calculated one from the Open Quantum Materials Database"}, "ground_state": {"method": "r²SCAN", "program": "our DFT code", "energy_above_hull_meV_per_atom": 189, "magnetic_order": "antiferromagnetic", "kind_of_order_is_decided_in_this_method": false}, "notes_on_the_results": {"notes": ["No conductivity was calculated, since the Boltzmann equation needs every phonon to be real.", "There are imaginary modes at 2 of the 8 wavevectors that were calculated. The lowest calculated mode is 36i cm⁻¹ at Γ. It has 55% of its kinetic energy on S and 37% on Sn, and moves the atoms mostly perpendicular to c. S moves furthest. So in r²SCAN the crystal would distort at 0 K, but that functional can invent such a mode in a magnetic metal. In our test it gave a stable ferromagnet (hcp Co) a mode of about 250i cm⁻¹ in two codes, where PBEsol has a real one at 266 cm⁻¹.", "The remaining notes are on the crystal's structure and ground state.", "The magnetic order is undecided, since the states that were compared may fill their orbitals differently.", "In its magnetic order, a distortion shifts atoms by up to 0.01 Å, which is averaged out in the structure that is given."]}, "run_times": {"this_property": ["Our DFT code, r²SCAN single point, 85 runs (spin-polarised): from 52 s (32 atoms, 96 k-points) to 19 min (64 atoms, 48 k-points) on 16 vCPUs, summing to 6.5 h.", "Our DFT code, r²SCAN single point, 15 runs (64 atoms, 128 k-points, spin-polarised): 4.4 to 11 min each on 32 vCPUs, summing to 1.7 h.", "phonopy, phonon spectrum and thermal properties from given force constants (16 atoms): 4 s on 4 vCPUs (Intel Xeon).", "phonopy, phonon density of states from given force constants (16 atoms): 2 s on 4 vCPUs (Intel Xeon).", "Together these used 159 vCPU-hours."]}}